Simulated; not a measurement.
{"formula": "HfZrGe2Sb2", "space_group": "P4mm", "property": "Bader charges", "method": {"name": "r²SCAN, with Bader's analysis of the density", "program": "our DFT code", "known_error": "In our tests on over 100 crystals, our DFT code's and VASP's mean charges of an element differed by 0.01 e in the median, and by about 0.3 e at most, in perchlorates, where our DFT code's match a calculation with all the electrons."}, "notes": ["A Bader charge is not an oxidation state: in a salt it's usually smaller, and in an alloy it also counts how the atoms share the space.", "Our own script averages the atoms' charges, and gives any maximum of the density on a bond between two like atoms of a non-metal or metalloid to those atoms.", "Electrons between the atoms, as in an electride, count as an atom's unless the density has a maximum there.", "The values leave out spin–orbit coupling."], "structure": {"cell": {"a": 3.811, "c": 8.649}, "sites": [["Hf", "1a", 0, 0, 0], ["Zr", "1b", 0.5, 0.5, 0.4979], ["Ge", "2c", 0.5, 0, 0.2473], ["Sb", "1a", 0, 0, 0.639], ["Sb", "1b", 0.5, 0.5, 0.8621]], "relaxed_in": "r²SCAN", "starting_structure": "a calculated one from the Open Quantum Materials Database"}, "values": {"mean_charges_e": {"Hf": 1.5, "Zr": 1.46, "Ge": -0.64, "Sb": -0.84}, "mean_basin_volumes_Å3": {"Hf": 14.8, "Zr": 14.9, "Ge": 20.5, "Sb": 27.5}}, "ground_state": {"method": "r²SCAN", "program": "our DFT code", "energy_above_hull_meV_per_atom": 1, "magnetic_order": "none"}, "run_times": {"this_property": ["Our DFT code, r²SCAN single point with Bader charges (6 atoms, 648 k-points): 27 s on 4 vCPUs (AMD EPYC)."]}}